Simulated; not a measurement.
{"formula": "Y3TeI7", "space_group": "P3m1", "property": "band gap", "method": {"name": "HSE06, without phonons or spin–orbit coupling, but for the values that name the coupling", "program": "dft", "known_error": "In our tests on 150 semiconductors to which it gave 1 to 4 eV, HSE06 missed the measured gap by 0.3 eV on average, and was up to about 1 eV too narrow in ionic ones."}, "notes": ["The change that spin–orbit coupling makes to the gap is from HSE06 made self-consistent with it.", "In our tests on 16 gaps under 4 eV, HSE06 with the coupling was 0.2 eV narrower than measured on average, and it can be 1 eV narrower in an ionic crystal."], "structure": {"cell": {"a": 8.638, "c": 6.915}, "sites": [["Y", "3d", 0.1609, 0.8391, 0], ["Te", "1a", 0, 0, 0.2528], ["I", "1b", "1/3", "2/3", 0.7359], ["I", "3d", 0.4988, 0.5012, 0.2417], ["I", "3d", 0.8335, 0.1665, 0.7407]], "relaxed_in": "r²SCAN+rVV10", "starting_structure": "a calculated one from the Alexandria database"}, "values": {"band_gap_eV": 3.0, "gap_type": "direct", "valence_top_at": "Γ", "conduction_bottom_at": "Γ", "least_direct_gap_eV": 3.0, "band_gap_with_spin_orbit_eV": 2.69, "least_direct_gap_with_spin_orbit_eV": 2.69}, "ground_state": {"method": "r²SCAN+rVV10", "program": "dft", "energy_above_hull_meV_per_atom": 18, "band_gap_eV": 2.49, "band_gap_with_spin_orbit_eV": 2.21, "magnetic_order": "none"}, "run_times": {"this_property": ["HSE06 single point with band energies, 2 runs (11 atoms): 49 s (9 k-points, bands at 2 k-points) and 81 s (36 k-points, bands at 3 k-points) on 16 vCPUs (Intel Xeon).", "HSE06+SOC single point with band energies (11 atoms, 9 k-points, bands at 2 k-points): 3.3 min on 32 vCPUs (Intel Xeon).", "Together these used 2.4 vCPU-hours."]}}